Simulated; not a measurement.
{"kind": "a ferroelectric domain wall's energy and its barrier to moving", "material": "ZrO₂", "phase": "the polar orthorhombic phase (Pca2₁), with its long axis a, its polar and spacer layers of oxygen stacked along b, and its polar axis c. Its non-polar parent is taken as the cubic fluorite", "condition": "a bulk crystal strained across its polar axis, by 0% along a and +1.5% along b, with c relaxed, as in a film", "wall": "180° wall on (010), with the tetragonal pattern reversed and the polar layers in register, which is locally Pbca", "domains": "B is A under the operation (a,b,−c) about a cation's site of the cubic fluorite. The tetragonal pattern is the oxygen columns' alternating shift along a.", "route": "As the wall moves, each oxygen stays within its own tetrahedron of cations. A layer at the wall can shear into the monoclinic phase, which may be lower, and isn't counted as a form of this wall.", "method": "Plane-wave PAW DFT at 0 K, with no applied field and no zero-point energy, in our DFT code, whose builds are named with the runs below. The main method is r²SCAN+rVV10, on whose forces the structures were relaxed. The periodic cell has 132 sites and two walls, and is 56 Å long. Its first two vectors are the single domain's, and its third was free, under that domain's own stress, so that the energies are enthalpies. The two domains were joined at a plane and relaxed, from 1 start. The learned potential PET-MAD then relaxed 15 shaken or shifted copies of one wall, and found no other low form that passed our tests, which bar a sheared one. The step is a climbing elastic band of 9 images, on which one wall moves by 5.14 Å to its next like place, everywhere at once. PET-MAD relaxed 4 starting paths, and DFT 2 of them, with steps that the potential proposed. The barrier counts from the wall's own form, and a band can pass a monoclinic layer that lies lower than its images show. For those starts and steps, a rough term for long-range electric fields was added to the potential. All that was done again in r²SCAN and PBEsol, each from its own relaxed crystal. The values in LDA and HSE06 are single points on the main method's structures, stretched to each one's own lattice, which tend to agree better than separate relaxations would. Our DFT code's energies are on a 4×4×1 k-mesh through Γ, where the relaxations had it shifted, at a cutoff of 540 eV (510 in HSE06). Its search for lower electronic states was on for each of those points, which were closed shells, without spin. A real wall moves far more easily, by small nuclei and with the help of heat.", "numerical_checks": "In a few early wurtzites and PbTiO₃, VASP's wall energies and barriers on the same structures lay within 3% of these. In 19 walls a search three times as wide changed no energy by over 0.1%, and lowered no barrier by over 3.4 mJ/m² (7%). In short cells of 17 wurtzites and PbTiO₃ the RPA's wall energies lay 3 to 14% over r²SCAN's, and its barriers within 9%. In AgI, CuI and CuBr its energies were 25 to 290% higher, and its barriers up to 41%. In nine fluorites its energies lay within 3%, but for the Pbca wall's, which were about 10 mJ/m² (35 to 71%) lower, and its barriers were up to 54% higher. In longer cells GaN's values moved by under 1%, and the energy and barrier of PbTiO₃'s 90° wall by 1.5 and 11%.", "series": ["The 180° wall on (010), with the tetragonal pattern reversed and the polar layers in register, which is locally Pbca, moving so that each oxygen stays within its own tetrahedron of cations, in bulk ZrO₂ that is strained across its polar axis, changing the strain along b"], "lab_check": "No measured wall energy, barrier or binding energy was found for HfO₂ or ZrO₂, so these values are unchecked. Of the first twelve 180° walls calculated in Hf₀.₅Zr₀.₅O₂, the main method's lowest is the one that is locally Pbca, which is the one that has been imaged (PMC8814215). That is a weak test, since earlier calculations agree. A preprint's line scans find more La at two of HfO₂'s walls than in the domains (arXiv:2603.15041), and our mark, set beforehand, was that La paired with a vacancy binds by over 0.05 eV at more than half of the walls. It does so at four of the six that were calculated, one of them by only 0.07 eV, and the other two give no binding, since the vacancy hops. That too is weak, as it tests only a sign, and our rule for telling a hop was settled after those runs.", "wall_energy_mJ_per_m2": {"r²SCAN+rVV10": -7.2, "r²SCAN": 4.7, "PBEsol": -3.0, "LDA": -12.5, "HSE06": 10.8}, "barrier_to_one_step_mJ_per_m2": {"r²SCAN+rVV10": 483.1, "r²SCAN": 470.9, "PBEsol": 445.9, "LDA": 444.2, "HSE06": 455.6}, "agreement": "The methods disagree on the sign of the wall's energy, and span 186% of the largest value. The methods agree on the sign of the barrier, and span 8% of the largest value.", "frame": "The wall lies in the xy plane, with the domain A above it and B below, and a step moves it upwards, so that B grows. From the non-polar parent, A's cations are shifted against its anions towards +x, and B's towards −x, and at a 90° wall both towards +z as well. A row is a line of atoms along x.", "in_r²SCAN+rVV10": {"single_domain": {"lattice_Å": {"a": 5.271, "b": 5.136, "c": 5.057}, "tensile_stress_GPa": {"a": 1.6, "b": 5.2, "c": 0.0}, "change_of_polarisation_as_the_wall_passes_by_Berry_phases_µC_per_cm2": 102.3}, "expansion_across_the_wall_pm": -3, "offset_of_A's_cation_lattice_from_B's_along_x_and_y_pm": [-7, 0], "rows_across_the_wall": {"columns": "element, height above the wall (Å), shift along x (Å) from the middle of its four cations in the cubic parent", "rows": ["O -7.7 0.556", "O -7.7 0.559", "O -5.1 0.009", "O -5.1 0.008", "O -2.6 0.591", "O -2.6 0.602", "O 0.0 0.014", "O 0.0 -0.013", "O 2.6 -0.602", "O 2.6 -0.591", "O 5.1 -0.008", "O 5.1 -0.009", "O 7.7 -0.557", "O 7.7 -0.555"]}, "bonds_and_charges": {"about": "An ion's neighbours are the counter-ions within 1.27 times the mean of its three shortest bonds.", "in_a_domain": {"O": {"least_and_most_Bader_charge": [-1.35, -1.34]}, "Zr": {"ions_by_number_of_neighbours": {"7": 4}, "shortest_mean_longest_bond_Å": [2.048, 2.167, 2.269], "least_and_most_Bader_charge": [2.69, 2.69]}}, "within_2.9_Å_of_the_wall": {"O": {"least_and_most_Bader_charge": [-1.35, -1.34]}, "Zr": {"ions_by_number_of_neighbours": {"7": 4}, "shortest_mean_longest_bond_Å": [2.051, 2.165, 2.236], "least_and_most_Bader_charge": [2.69, 2.69]}}, "the_same_at_the_top_of_the_step": {"O": {"least_and_most_Bader_charge": [-1.36, -1.33]}, "Zr": {"ions_by_number_of_neighbours": {"7": 2, "8": 2}, "shortest_mean_longest_bond_Å": [2.058, 2.207, 2.401], "least_and_most_Bader_charge": [2.69, 2.71]}}}, "step": {"wall's_area_in_the_cell_Å2": 26.7, "images'_energies_meV": [0, 158, 550, 804, 581, 52, 582, 804, 560, 122, 0], "share_of_the_step's_dipole_by_formal_charges": [0.0, 0.1, 0.22, 0.36, 0.49, 0.5, 0.51, 0.63, 0.77, 0.91, 1.0], "furthest_move": "O, by 1.75 Å", "order": "The cell's 2 moving rows go one after another.", "field_that_would_tilt_every_image_below_the_start_to_first_order_MV_per_cm": 28.0}}, "in_r²SCAN": {"lattice_Å": {"a": 5.286, "b": 5.148, "c": 5.072}, "tensile_stress_GPa": {"a": 1.4, "b": 5.2, "c": 0.0}, "change_of_polarisation_as_the_wall_passes_by_Berry_phases_µC_per_cm2": 97.7}, "in_PBEsol": {"lattice_Å": {"a": 5.256, "b": 5.126, "c": 5.044}, "tensile_stress_GPa": {"a": 1.5, "b": 5.0, "c": 0.0}, "change_of_polarisation_as_the_wall_passes_by_Berry_phases_µC_per_cm2": 103.7}, "band_edges": {"about": "On the k-mesh, with the potentials lined up in the middles of the domains.", "r²SCAN+rVV10": {"gap_of_a_single_domain_eV": 4.387, "gap_of_the_cell_with_walls_eV": 4.272, "shifts_of_its_valence_and_conduction_edges_eV": [-0.01, -0.12]}, "HSE06": {"gap_of_a_single_domain_eV": 5.523, "gap_of_the_cell_with_walls_eV": 5.399, "shifts_of_its_valence_and_conduction_edges_eV": [-0.01, -0.13]}}, "structure_in_r²SCAN+rVV10": {"about": "The atoms within 5.5 Å of the plane where the domains were joined, in Å.", "cell": [[5.057, 0.0, 0.0], [0.0, 5.271, 0.0], [0.0, 0.001, 56.442]], "atoms": ["O 1.311 1.414 -4.938", "O 3.840 1.221 -4.938", "O 1.311 4.053 -5.314", "O 3.840 3.854 -5.314", "Zr 0.041 2.798 -3.926", "Zr 2.569 -0.163 -3.926", "O 1.881 0.682 -2.181", "O 4.409 1.954 -2.181", "O 1.893 3.318 -2.938", "O 4.421 4.589 -2.938", "Zr 0.011 0.171 -1.190", "Zr 2.540 2.464 -1.189", "O 1.280 1.372 0.207", "O 3.808 1.264 0.207", "O 1.252 3.900 -0.211", "O 3.781 4.007 -0.211", "Zr -0.008 2.807 1.186", "Zr 2.521 -0.171 1.186", "O 0.639 1.952 2.934", "O 3.168 0.682 2.934", "O 0.651 4.589 2.177", "O 3.179 3.317 2.176", "Zr -0.038 0.162 3.923", "Zr 2.491 2.472 3.922", "O 1.221 1.218 5.310", "O 3.750 1.417 5.310", "O 1.220 3.856 4.934", "O 3.749 4.050 4.934"]}, "run_times": ["r²SCAN+rVV10 relaxation of the unit cell in our DFT code, with starts or steps proposed by the learned potential PET-MAD, and its Berry phases, 2 runs (12 atoms): 42 to 47 s each on 8 vCPUs (AMD EPYC).", "r²SCAN+rVV10 relaxations and elastic bands of a clean wall in our DFT code, with starts or steps proposed by the learned potential PET-MAD and a rough term for long-range fields (132 atoms): 5,792 s on 16 vCPUs (AMD EPYC).", "r²SCAN+rVV10 single points in our DFT code, with a search for lower electronic states (132 atoms): 546 s on 16 vCPUs (AMD EPYC).", "LDA relaxation of the unit cell in our DFT code, with starts or steps proposed by the learned potential PET-MAD, and its Berry phases, 2 runs (12 atoms): 42 to 88 s each on 8 vCPUs (AMD EPYC, Intel Xeon).", "LDA single points in our DFT code, with a search for lower electronic states (132 atoms): 207 s on 16 vCPUs (Intel Xeon).", "HSE06 relaxation of the unit cell in our DFT code, with starts or steps proposed by the learned potential PET-MAD, 2 runs (12 atoms): 51 to 194 s each on 8 vCPUs (AMD EPYC, Intel Xeon).", "HSE06 single points in our DFT code, with a search for lower electronic states (132 atoms): 6,428 s on 32 vCPUs (Intel Xeon).", "r²SCAN relaxation of the unit cell in our DFT code, with starts or steps proposed by the learned potential PET-MAD, and its Berry phases, 2 runs (12 atoms): 49 to 55 s each on 8 vCPUs (AMD EPYC).", "r²SCAN relaxations and elastic bands of a clean wall in our DFT code, with starts or steps proposed by the learned potential PET-MAD and a rough term for long-range fields (132 atoms): 7,191 s on 16 vCPUs (AMD EPYC).", "r²SCAN single points in our DFT code, with a search for lower electronic states (132 atoms): 799 s on 16 vCPUs (AMD EPYC).", "PBEsol relaxation of the unit cell in our DFT code, with starts or steps proposed by the learned potential PET-MAD, and its Berry phases, 2 runs (12 atoms): 51 to 142 s each on 8 vCPUs (AMD EPYC, Intel Xeon).", "PBEsol relaxations and elastic bands of a clean wall in our DFT code, with starts or steps proposed by the learned potential PET-MAD and a rough term for long-range fields (132 atoms): 5,997 s on 16 vCPUs (AMD EPYC).", "PBEsol single points in our DFT code, with a search for lower electronic states (132 atoms): 160 s on 16 vCPUs (AMD EPYC)."]}